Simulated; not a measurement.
{"formula": "K3P6N11", "space_group": "P4_132", "property": "point defect", "of": {"defect": "Ag on K's site", "site": ["K", "4a", 0.375, 0.375, 0.375]}, "method": {"name": "HSE06 supercell at one k-point, with the atoms held where r²SCAN left them after a search in PBEsol, and corrected for its size", "program": "VASP 6.6.1, with our DFT code for the band gap and the permittivities, and pydefect 0.10.1 for the correction", "known_error": "This sort of defect wasn't checked systematically, but donors' levels deeper than 0.1 eV were 0.3 eV from measured ones on average, and anion vacancies' 0.5 eV; it binds localised holes less deeply than our study in r²SCAN, by up to 2 eV in the widest gaps."}, "notes": ["VASP then ran HSE06 on four of the defect's structures and on the perfect cell, with the atoms held. Those are the states that were stable in r²SCAN or might become so, with any other spin that lay lowest in PBEsol but that neither of the two could hold, and the hybrid hasn't tested any other charge. The valence-band top is the perfect cell's highest level, moved by r²SCAN's step from its k-point to the true top, and the gap of 5.4 eV is HSE06's by our DFT code.", "An electron that might trap itself beside it wasn't sought.", "The remaining notes are on the crystal's structure and ground state.", "The gap in r²SCAN is typically 20 to 30% too narrow, by our tests."], "caution": "Some of these results are doubtful; see the notes after them.", "values": {"stable_charges": null, "transition_levels": null}, "structure": {"cell": {"a": 10.409}, "sites": [["K", "4a", 0.375, 0.375, 0.375], ["K", "8c", 0.7506, 0.7506, 0.7506], ["P", "24e", 0.0334, 0.8221, 0.5516], ["N", "8c", 0.2037, 0.2037, 0.2037], ["N", "12d", 0.125, 0.1976, 0.4476], ["N", "24e", 0.0139, 0.3556, 0.2791]], "relaxed_in": "r²SCAN", "starting_structure": "a calculated one from the Materials Project"}, "ground_state": {"method": "r²SCAN", "program": "our DFT code", "energy_above_hull_meV_per_atom": 0, "magnetic_order": "none"}, "notes_on_the_results": {"notes": ["Charges from +2 to −2 were calculated, in a supercell of 80 atoms whose images lie 10.4 Å apart. There, at one mean-value k-point, away from Γ, VASP relaxed 18 defect structures with PBEsol, and then, with r²SCAN, the best at each charge that the defect held. A relaxation stops, often at its first step in the second functional, once it is predicted to gain under 4 meV more in the first or 8 meV in the second, and that gain is counted. One that runs out of steps may have up to 50 meV left. The size correction (after Kumagai and Oba) uses a static permittivity of 8.5. Of two sites it is on the one that is lowest at a charge of 0, by 0.06 eV in PBEsol. Its other charges were started only there, and on another site its levels may differ.", "Its levels in HSE06 aren't settled, since the study in r²SCAN, with self-interaction taken out, traps a hole on it, and the hybrid binds it less than that study does, and by under 0.6 eV if at all, on a structure from that study.", "Counting from the valence-band top, the study from r²SCAN's energies, in the same gap, has (+1/0) at 0.50 eV; (0/−1) at 3.71 eV; (−1/−2) at 4.57 eV. That study's energy at a charge of +1 isn't plain r²SCAN's, whose self-interaction tends to spread a carrier. The trapped hole's energy is taken from its orbital, as calculated in the same structure without that carrier.", "These further numbers aren't settled. By HSE06's own states, at +1, 0, −1 and −2, (+1/0) lies 0.05 eV above the valence-band top, (0/−1) lies 1.64 eV below the conduction-band bottom and (−1/−2) lies 0.71 eV below the conduction-band bottom."]}, "run_times": {"this_property": ["Our DFT code, r²SCAN single point (80 atoms, 3×3×3 k-mesh): 14 s on 16 vCPUs (Intel Xeon).", "Our DFT code, HSE06 single point (80 atoms, 4 k-points): 1.7 min on 32 vCPUs (Intel Xeon).", "Our DFT code, r²SCAN single point with band energies (80 atoms, 3×3×3 k-mesh, bands at 4 k-points): 13 s on 16 vCPUs (AMD EPYC).", "Our DFT code, r²SCAN DFPT Γ-point phonons, permittivity and Born charges with their ground state (80 atoms, 3×3×3 k-mesh, further k-points of its own for the field's response): 4.7 min on 16 vCPUs (AMD EPYC).", "pydefect, finite-size charge corrections, 24 runs: 2 to 6 s each on 4 vCPUs, summing to 57 s.", "Its runs, timed or not, include those on the perfect crystal, and the semilocal search for the defect's structures."]}}